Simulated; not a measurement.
{"reaction": "Mo(CO)5(NCMe) → Mo(CO)4(NCMe) + CO", "what": "Loss of CO from (acetonitrile)pentacarbonylmolybdenum as a neutral molecule, in the gas", "ligands": {"CO": "carbonyl", "NCMe": "acetonitrile"}, "about": "Each species is calculated as one uncharged molecule in vacuum, in its lowest form found, whatever its form in a real solid, liquid or vapour. Molecules are chosen to fill series, and some have never been made.", "series": ["Loss of CO from M(CO)5(NCMe) as a neutral molecule, in the gas", "Loss of CO from Mo(CO)5Z (Z neutral) as a neutral molecule, in the gas"], "method": {"program": "The DFT code, in Gaussian basis sets, with all electrons and scalar relativity (X2C).", "structures": "Shapes, conformers and spins were searched with the learned potential OrbMol-v2. The lowest few of each spin were then relaxed in PBE0-D3(BJ), which also gave the harmonic vibrations. That used x2c-TZVPPall on C and H, and the energies' basis on other atoms.", "energies": "Single points on those structures, each with a search for lower electronic states, in x2c-TZVPPall (quadruple zeta from K on) with added diffuse functions, and with no counterpoise correction. Open shells are unrestricted, and so is a singlet where that lowers it. Each species has the spin that is lowest in ωB97M-V, which is the main method. ωB97M(2) is a double hybrid. Its second-order term can fail badly for a partly filled d shell, above all in the first row.", "CCSD(T)": "On restricted Hartree–Fock orbitals, in x2c-TZVPPall, plus MP2's change on going to x2c-QZVPPall with added diffuse functions. Hf to Hg instead have cc-pwCVTZ-PP and cc-pwCVQZ-PP, with core potentials. The valence is correlated, with any shells just under it, and the rest is frozen. It isn't extrapolated to a complete basis.", "thermal_terms": "An ideal gas at 1 bar, of rigid rotors with PBE0-D3(BJ)'s unscaled harmonic vibrations. The entropy of modes under about 100 cm⁻¹ is damped by Grimme's formula. Only one conformer counts, so entropies and free energies of floppy molecules are rough. All the methods share these terms, and the spin–orbit shift.", "charges_and_bond_orders": "Intrinsic charges and spin populations come from the DFT code's own form of intrinsic atomic orbitals, and bond orders are Wiberg–Mayer indices in similar orbitals.", "spin_orbit_coupling": "Its shift is that of self-consistent two-component PBE0, in a triple-zeta basis with spin–orbit core potentials on heavy atoms. A light degenerate radical has its first-order lowering instead, and a free F, Cl or Br atom has its hydride's shift plus that lowering (an atom's from the DFT code's built-in PBE atom)."}, "check_against_measurements": "On 25 measured binding enthalpies of neutral ligands (mostly CO on transition metals, and amines and ethers on group 13), ωB97M-V is off by a mean of 13 kJ/mol (12%), and misses the marks that were set beforehand. Its changes between like molecules are 52% off, and 23 of the 27 clear ones have the right sign. The other methods' mean errors are PBE0-D3(BJ) 14% (a miss), r²SCAN-D4 17% (a miss), ωB97M(2) 27% (a miss), CCSD(T) 9.9% on 18. CCSD(T)'s leaves out 2 cases with a free Cu atom or opposed spins, withheld by a rule made after this check showed that such values can be far off.", "check_of_the_search": "Of 139 random reactions that were searched again, with 2.5 times the effort and other random starts, 0 of 263 species and 2 of 32 saddles came out over 4 kJ/mol lower. The largest fall in a barrier was 41 kJ/mol (13%). The reaction enthalpies moved by a mean of 0.1 kJ/mol (0.04%). That leaves out 1 whose repeat hadn't ended.", "products_less_reactants": {"enthalpy_at_298_K_kJ_per_mol": {"ωB97M-V": 143.6, "PBE0-D3(BJ)": 159.7, "r²SCAN-D4": 161.3, "ωB97M(2)": 155.0, "CCSD(T)": 147.3}, "agreement": "The 5 values agree on its sign. They span 18 kJ/mol, or 12% of ωB97M-V's.", "its_parts_kJ_per_mol": {"ωB97M-V electronic energy": 149.9, "spin–orbit shift": -0.1, "PBE0-D3(BJ) zero-point energy": -8.1, "heating to 298 K": 2.0}, "PBE0-D3(BJ)_entropy_at_298_K_J_per_mol_K": 160, "ωB97M-V_Gibbs_energy_at_1_bar_kJ_per_mol": {"298 K": 96, "500 K": 62, "700 K": 29}, "D3(BJ)_dispersion's_part_of_PBE0's_value_kJ_per_mol": 10.5}, "the_broken_bond_in_PBE0-D3(BJ)": {"ligand": "CO", "distances_Å": {"Mo–C": 2.043}, "bond_order": 0.82, "relaxed_force_constant_N_per_m": 203, "ligand's_intrinsic_charge_e": -0.07, "ligand's_Bader_charge_e": -0.26, "electronic_energy_to_part_the_unrelaxed_fragments_kJ_per_mol": 188, "their_relaxation_afterwards_kJ_per_mol": {"the rest": -20, "the ligand": -2}}, "ceilings_on_the_rate": {"method": "A rough ceiling, as no path was searched: the equilibrium constant, times the rate at which the two products would rejoin if every collision of hard spheres 5 Å across did so, and at most kT/h. A barrier to rejoining, a change of spin or the need to line up makes the real rate lower, perhaps by powers of ten. It's the forward rate alone, in the high-pressure limit, so a small molecule at a reactor's pressure can be far slower, and a surface far faster. The rates aren't checked against measurements, and an error of 10 kJ/mol changes one 8-fold at 300 °C. The methods share their entropies, whose error can be tenfold too, and isn't in the spread.", "200 °C": {"log10_of_the_rate_per_s": {"ωB97M-V": 2.5, "PBE0-D3(BJ)": 0.7, "r²SCAN-D4": 0.6, "ωB97M(2)": 1.3, "CCSD(T)": 2.1}, "spread_across_methods_in_powers_of_ten": 1.9, "in_ωB97M-V": {"set_by": "the products' parting", "ΔH_kJ_per_mol": 142, "log10_of_the_prefactor_of_exp(−ΔH/RT)_per_s": 18.2}}, "300 °C": {"log10_of_the_rate_per_s": {"ωB97M-V": 5.3, "PBE0-D3(BJ)": 3.8, "r²SCAN-D4": 3.7, "ωB97M(2)": 4.2, "CCSD(T)": 5.0}, "spread_across_methods_in_powers_of_ten": 1.6, "in_ωB97M-V": {"set_by": "the products' parting", "ΔH_kJ_per_mol": 141, "log10_of_the_prefactor_of_exp(−ΔH/RT)_per_s": 18.2}}, "400 °C": {"log10_of_the_rate_per_s": {"ωB97M-V": 7.2, "PBE0-D3(BJ)": 6.0, "r²SCAN-D4": 5.9, "ωB97M(2)": 6.3, "CCSD(T)": 6.9}, "spread_across_methods_in_powers_of_ten": 1.4, "in_ωB97M-V": {"set_by": "the products' parting", "ΔH_kJ_per_mol": 140, "log10_of_the_prefactor_of_exp(−ΔH/RT)_per_s": 18.1}}}, "species": [{"species": "Mo(CO)5(NCMe)", "name": "(acetonitrile)pentacarbonylmolybdenum", "formula": "C7H3MoNO5", "spin": "singlet", "spins_tried": ["singlet", "triplet", "quintet"], "starts_relaxed": {"by the learned potential": 44, "by DFT, until clearly higher": 3}, "in_PBE0-D3(BJ)": {"bonds_to_the_centre": [{"ligand": "CO", "count": 4, "distances_Å": {"Mo–C": 2.043}, "bond_order": 0.82, "relaxed_force_constant_N_per_m": 203, "ligand's_intrinsic_charge_e": -0.07}, {"ligand": "CO", "count": 1, "distances_Å": {"Mo–C": 1.979}, "bond_order": 1.01, "relaxed_force_constant_N_per_m": 276, "ligand's_intrinsic_charge_e": -0.09}, {"ligand": "NCMe", "count": 1, "distances_Å": {"Mo–N": 2.179}, "bond_order": 0.38, "relaxed_force_constant_N_per_m": 124, "ligand's_intrinsic_charge_e": 0.11}], "angles_degrees": {"C–Mo–C": [89, 90, 177], "C–Mo–N": [91, 180]}, "centre's_charge_e": {"intrinsic": 0.26, "Bader": 1.37}, "dipole_moment_D": 8.12, "highest_filled_level_eV": -6.18, "orbital_gap_eV": 4.69, "zero_point_energy_kJ_per_mol": 232.9, "entropy_at_298_K_J_per_mol_K": 539, "strongest_harmonic_infrared_bands_[cm⁻¹,km/mol]": [[395, 95], [625, 150], [2048, 1127], [2063, 4603], [2177, 172]], "atoms_Å": "Mo 0.000 0.000 0.000; C 0.849 1.355 -1.272; O 1.328 2.140 -1.945; C 1.845 -0.784 0.395; O 2.879 -1.189 0.651; C -1.832 0.845 -0.325; O -2.845 1.346 -0.470; C 0.279 1.284 1.480; O 0.440 2.028 2.337; C -0.836 -1.294 1.342; O -1.295 -1.983 2.125; C -0.672 -3.095 -3.567; C -0.468 -2.158 -2.487; N -0.307 -1.414 -1.630; H -1.522 -2.784 -4.175; H 0.218 -3.136 -4.197; H -0.868 -4.089 -3.165"}}, {"species": "Mo(CO)4(NCMe)", "name": "(acetonitrile)tetracarbonylmolybdenum", "formula": "C6H3MoNO4", "spin": "singlet", "spins_tried": ["singlet", "triplet", "quintet"], "starts_relaxed": {"by the learned potential": 74, "by DFT, until clearly higher": 8}, "in_PBE0-D3(BJ)": {"bonds_to_the_centre": [{"ligand": "CO", "count": 2, "distances_Å": {"Mo–C": 2.034}, "bond_order": 0.86, "relaxed_force_constant_N_per_m": 204, "ligand's_intrinsic_charge_e": -0.09}, {"ligand": "CO", "count": 1, "distances_Å": {"Mo–C": 1.966}, "bond_order": 1.07, "relaxed_force_constant_N_per_m": 280, "ligand's_intrinsic_charge_e": -0.11}, {"ligand": "CO", "count": 1, "distances_Å": {"Mo–C": 1.91}, "bond_order": 1.3, "relaxed_force_constant_N_per_m": 348, "ligand's_intrinsic_charge_e": -0.09}, {"ligand": "NCMe", "count": 1, "distances_Å": {"Mo–N": 2.167}, "bond_order": 0.38, "relaxed_force_constant_N_per_m": 121, "ligand's_intrinsic_charge_e": 0.1}], "angles_degrees": {"C–Mo–C": [87, 88, 172], "C–Mo–N": [93, 101, 172]}, "centre's_charge_e": {"intrinsic": 0.28, "Bader": 1.3}, "dipole_moment_D": 9.68, "highest_filled_level_eV": -5.93, "orbital_gap_eV": 3.65, "zero_point_energy_kJ_per_mol": 211.4, "entropy_at_298_K_J_per_mol_K": 502, "strongest_harmonic_infrared_bands_[cm⁻¹,km/mol]": [[396, 71], [670, 34], [2002, 1217], [2042, 3331], [2142, 311]], "atoms_Å": "Mo 0.000 0.000 0.000; C 0.628 1.523 -1.193; O 1.063 2.401 -1.780; C -0.428 -1.429 1.383; O -0.574 -2.186 2.226; C -0.168 1.322 1.446; O -0.261 2.094 2.291; C 1.829 -0.206 0.513; O 2.933 -0.331 0.820; C -0.321 -3.046 -3.641; C -0.218 -2.126 -2.535; N -0.122 -1.396 -1.653; H -0.932 -3.905 -3.359; H 0.674 -3.395 -3.921; H -0.775 -2.550 -4.499"}}, {"species": "CO", "name": "carbon monoxide", "formula": "CO", "smiles": "[C-]#[O+]", "spin": "singlet"}], "run_times": ["search over shapes, conformers and spins, with the learned potential OrbMol-v2, 3 runs (2 to 17 atoms): 11 to 147 s each on 4 vCPUs (AMD EPYC, Intel Xeon).", "PBE0-D3(BJ) relaxations and vibrations, in the DFT code, 2 runs (15 to 17 atoms): 1,122 to 1,161 s each on 8 vCPUs (AMD EPYC).", "single points in four functionals, with PBE0's charges and bond orders, in the DFT code, 2 runs (15 to 17 atoms): 253 to 326 s each on 8 vCPUs (AMD EPYC).", "PBE0-D3(BJ) relaxations and vibrations, in the DFT code (2 atoms): 6 s on 4 vCPUs (AMD EPYC).", "single points in four functionals, with PBE0's charges and bond orders, in the DFT code (2 atoms): 9 s on 4 vCPUs (AMD EPYC).", "PBE0 single points without and with spin–orbit coupling, in the DFT code, 2 runs (15 to 17 atoms): 17 to 24 s each on 8 vCPUs (AMD EPYC).", "CCSD(T) in a triple-zeta basis, and MP2 in a quadruple-zeta one, in the DFT code (17 atoms): 31 s on one H200.", "CCSD(T) in a triple-zeta basis, and MP2 in a quadruple-zeta one, in the DFT code (15 atoms): 460 s on 32 vCPUs (AMD EPYC).", "PBE0 single points without and with spin–orbit coupling, in the DFT code (2 atoms): 3 s on 4 vCPUs (AMD EPYC).", "CCSD(T) in a triple-zeta basis, and MP2 in a quadruple-zeta one, in the DFT code (2 atoms): 3 s on 4 vCPUs (AMD EPYC).", "PBE0-D3(BJ) single points of the two unrelaxed fragments, in the DFT code (15 atoms): 24 s on 8 vCPUs (AMD EPYC)."]}